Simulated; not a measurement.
{"formula": "C18H33N3O5", "space_group": "P1", "property": "orbital make-up of the electronic states", "method": {"name": "r²SCAN+rVV10, with Löwdin's projections of the states", "program": "our DFT code", "known_error": "In our tests on 61 crystals, our DFT code and VASP agreed within 0.05 eV on a centre and 1 point on a share nine times in ten, but another choice of orbitals often changes a share by 10 to 60% of itself, and typically moves a centre by 0.1 eV, or by 0.3 for an early metal's d and 0.7 for a metal's p."}, "notes": ["Our DFT code projects the states on free atoms' orbitals, made orthogonal by Löwdin's method, and our own script averages over energy, so counts and shares are approximate.", "A shell's centre is the mean energy of the middle 80% of its filled states, over all its element's atoms, and its marks are the means around their 10% and 90% points. Its count includes its share of the bonds, so a formally empty shell has one too.", "Energies are from the valence-band top, and states are counted down to −12 eV. A shell may have gaps between its marks, so its centre is a mean and needn't be a level. Weight in a distant band can pull a mark far out, and the centre too.", "The shares of the highest filled and the lowest empty state are means over any states that are degenerate with them. Those within 0.3 eV can differ, since a flatter band nearby can outweigh that state.", "The rest of the states lies in shells that aren't named, such as most elements' outer s, or in no orbital, as between the atoms.", "The remaining notes are on the crystal's structure and ground state.", "In a crystal of molecules, the gap in r²SCAN+rVV10 was typically 35 to 45% narrower than by G₀W₀ in our tests."], "caution": "Some of these results are doubtful; see the notes after them.", "structure": {"cell": {"a": 4.761, "b": 5.784, "c": 19.513, "alpha": 84.29, "beta": 88.26, "gamma": 67.5}, "sites": [["C", "1a", 0, 0, 0], ["C", "1a", 0.0049, 0.7529, 0.0347], ["C", "1a", 0.0847, 0.716, 0.1108], ["C", "1a", 0.0723, 0.4723, 0.1435], ["C", "1a", 0.1182, 0.1113, 0.5433], ["C", "1a", 0.1277, 0.3344, 0.4958], ["C", "1a", 0.1488, 0.1458, 0.6188], ["C", "1a", 0.2048, 0.2363, 0.3059], ["C", "1a", 0.2939, 0.451, 0.8221], ["C", "1a", 0.2958, 0.6536, 0.766], ["C", "1a", 0.306, 0.2467, 0.3777], ["C", "1a", 0.3754, 0.5131, 0.8908], ["C", "1a", 0.4409, 0.0351, 0.2674], ["C", "1a", 0.4619, 0.7737, 0.2926], ["C", "1a", 0.5261, 0.1925, 0.8074], ["C", "1a", 0.8844, 0.5799, 0.5157], ["C", "1a", 0.9044, 0.3901, 0.6385], ["C", "1a", 0.916, 0.613, 0.5914], ["H", "1a", -0.0266, 0.4988, 0.9329], ["H", "1a", -0.0118, 0.212, 0.3071], ["H", "1a", 0.0664, 0.4459, 0.8258], ["H", "1a", 0.1347, 0.6299, 0.5989], ["H", "1a", 0.1386, 0.9854, 0.6518], ["H", "1a", 0.1199, 0.836, 0.7745], ["H", "1a", 0.167, 0.4202, 0.2784], ["H", "1a", 0.2125, 0.0224, 0.0098], ["H", "1a", 0.2563, 0.6037, 0.7157], ["H", "1a", 0.3079, 0.7232, 0.1175], ["H", "1a", 0.2963, 0.9387, 0.5284], ["H", "1a", 0.2347, 0.7682, 0.2944], ["H", "1a", 0.3526, 0.3428, 0.4994], ["H", "1a", 0.3731, 0.1509, 0.6276], ["H", "1a", 0.4802, 0.1454, 0.7571], ["H", "1a", 0.5225, 0.0437, 0.8462], ["H", "1a", 0.5156, 0.6725, 0.765], ["H", "1a", 0.5589, 0.7217, 0.3446], ["H", "1a", 0.5432, 0.3251, 0.1587], ["H", "1a", 0.6624, 0.0505, 0.2711], ["H", "1a", 0.6033, 0.6367, 0.2587], ["H", "1a", 0.7545, 0.1953, 0.8065], ["H", "1a", 0.6609, 0.5736, 0.5067], ["H", "1a", 0.68, 0.3805, 0.6339], ["H", "1a", 0.74, 0.7885, 0.6053], ["H", "1a", 0.7876, 0.733, 0.0275], ["H", "1a", 0.8122, 0.1566, 0.0196], ["H", "1a", 0.8966, 0.7384, 0.4819], ["H", "1a", 0.9675, 0.0107, 0.9444], ["H", "1a", 0.9002, 0.0944, 0.535], ["H", "1a", 0.9304, 0.4149, 0.6924], ["H", "1a", 0.9161, 0.8686, 0.1364], ["H", "1a", 0.8817, 0.2969, 0.4116], ["O", "1a", 0.2425, 0.539, 0.0074], ["O", "1a", 0.359, 0.0678, 0.195], ["O", "1a", 0.5722, 0.2152, 0.3904], ["O", "1a", 0.6113, 0.5495, 0.8987], ["O", "1a", 0.8316, 0.4388, 0.1495], ["N", "1a", 0.0851, 0.3018, 0.4246], ["N", "1a", 0.1762, 0.5163, 0.9406], ["N", "1a", 0.3416, 0.3005, 0.1656]], "relaxed_in": "r²SCAN+rVV10", "starting_structure": "a measured one from the Crystallography Open Database"}, "values": {"filled_shells": {"C 2p": {"electrons_per_atom": 2.8, "centre_eV": -4.72, "lower_mark_eV": -8.4, "upper_mark_eV": -2.4}, "H 1s": {"electrons_per_atom": 0.7, "centre_eV": -4.96, "lower_mark_eV": -9.7, "upper_mark_eV": -2.4}, "O 2p": {"electrons_per_atom": 4.5, "centre_eV": -3.19, "lower_mark_eV": -7.8, "upper_mark_eV": -0.4}, "N 2p": {"electrons_per_atom": 3.6, "centre_eV": -5.45, "lower_mark_eV": -10.1, "upper_mark_eV": -0.4}}, "shares_within_0.3_eV_of_the_valence_band_top_percent": {"O 2p": 53, "N 2p": 33, "C 2p": 9, "H 1s": 2, "the rest": 3}, "shares_within_0.3_eV_of_the_conduction_band_bottom_percent": {"C 2p": 44, "O 2p": 15, "H 1s": 13, "N 2p": 12, "the rest": 15}, "shares_of_the_highest_filled_state_percent": {"O 2p": 53, "N 2p": 36, "C 2p": 7, "H 1s": 1, "the rest": 3}, "shares_of_the_lowest_empty_state_percent": {"C 2p": 46, "O 2p": 17, "N 2p": 12, "H 1s": 11, "the rest": 15}}, "ground_state": {"method": "r²SCAN+rVV10", "program": "our DFT code", "energy_above_hull_meV_per_atom": 161, "magnetic_order": "none"}, "notes_on_the_results": {"notes": ["What a shell has below the lowest energy that is counted, as in the 2s bands of N, O and F, is left out, so its count can be short. That limit may run through a band here, so the marks and centres of N 2p may depend on it.", "The remaining notes are on the crystal's structure and ground state.", "Its volume ends 7% smaller than in the measured structure from which it began. The calculation leaves out thermal and zero-point expansion."]}, "run_times": {"this_property": ["Our DFT code, r²SCAN+rVV10 single point with density of states (59 atoms, 90 k-points, 429-point k-mesh for the density of states): 3.6 min on 16 vCPUs (AMD EPYC)."]}}